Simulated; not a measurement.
{"formula": "DyNiP", "space_group": "P6_3/mmc", "property": "surface energy and work function", "of": {"face": "(0 0 0 1)", "terminations": ["Dy, with Ni at 1.88 Å beneath it as cut", "Ni, with P at 0.08 Å beneath it as cut"]}, "method": {"name": "r²SCAN on a slab", "program": "our DFT code", "known_error": "In our r²SCAN tests, work functions were 0.2 eV too low on average and up to 0.7 (37 faces of 16 crystals), and five elements' mean surface energies within 21% of measurement; compounds' are untested."}, "notes": ["The slab has no spin, so any moment that Ni would take up at the face is left out.", "The surface stress is rough: in our test on one face of a metal, it went from 0.8 to 1.9 N/m with the mesh and the thickness.", "The cut breaks 23.1 Dy–Ni (2.92 Å) and 23.1 Dy–P (2.97 Å) bonds per nm², for the two new faces together.", "The slab's two sides differ, so its energy and stress are their means, and any pair of numbers is in the order of the terminations.", "The slab is bare and stoichiometric. A learned potential (PET-OMat) chose its cut and starting positions, from which r²SCAN relaxed it, with its middle held. A reconstruction may have been missed, and no other thickness was tried.", "The remaining notes are on the crystal's structure and ground state.", "Dy is calculated as trivalent, with its 4f electrons held in the core, so their moment and levels are left out. Its PAW file is pslibrary's, regenerated with an added f projector that was set by agreement with VASP."], "values": {"mean_surface_energy_J_per_m2": 1.91, "work_function_eV": [3.87, 5.11], "mean_tensile_surface_stress_averaged_over_directions_N_per_m": 1.8, "outer_atoms_move_out_from_slab_middle_A": [{"Dy": -0.14}, {"Ni": 0.07}]}, "structure": {"cell": {"a": 3.872, "c": 15.427}, "sites": [["Dy", "2a", 0, 0, 0], ["Dy", "2b", 0, 0, 0.25], ["Ni", "4f", "1/3", "2/3", 0.1284], ["P", "4f", "1/3", "2/3", 0.623]], "relaxed_in": "r²SCAN", "starting_structure": "a calculated one from the Materials Project", "slab": {"atoms": 12, "thickness_A": 15.4, "surface_cell": {"a": 3.87, "b": 3.87, "gamma": 120.0}}}, "ground_state": {"method": "r²SCAN", "program": "our DFT code", "energy_above_hull_meV_per_atom": 0, "magnetic_order_without_4f_moments": "none"}, "notes_on_the_results": {"notes": ["Another cut of this face gives 1.94 J/m².", "Another cut of this face gives 1.98 J/m²."]}, "run_times": {"this_property": ["The learned potential PET-OMat, first guess at the structure, which DFT may not use (12 atoms): 7 s on 4 vCPUs (AMD EPYC).", "The learned potential PET-OMat, screening and relaxations of candidate slabs, 3 runs (at most 112 atoms): from 20 s (1 face) to 3.3 min (14 faces) on 16 vCPUs, summing to 4.3 min.", "Our DFT code, r²SCAN relaxation in a fixed cell, 6 runs (cell with vacuum): from 14 s (12 atoms, 100 k-points, 5 steps) to 2.0 min (60 atoms, 20 k-points, 5 steps) on 16 vCPUs (AMD EPYC), summing to 7.0 min.", "Our DFT code, r²SCAN single point, 8 runs: from 41 s (12 atoms, 1,120 k-points) to 2.4 min (48 atoms, 56 k-points, cell with vacuum) on 16 vCPUs (AMD EPYC), summing to 11 min.", "Our DFT code, r²SCAN single point, 2 runs (12 atoms): 21 s (980 k-points) and 30 s (196 k-points, cell with vacuum) on 4 vCPUs (AMD EPYC).", "Together these used 6.1 vCPU-hours.", "These runs were for 6 cuts of its faces together."]}}